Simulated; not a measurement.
{"formula": "BaEuMgSb2", "space_group": "Cmc2_1", "property": "orbital make-up of the electronic states", "method": {"name": "r²SCAN+rVV10, with Löwdin's projections of the states", "program": "our DFT code", "known_error": "In our tests on 61 crystals, our DFT code and VASP agreed within 0.05 eV on a centre and 1 point on a share nine times in ten, but another choice of orbitals often changes a share by 10 to 60% of itself, and typically moves a centre by 0.1 eV, or by 0.3 for an early metal's d and 0.7 for a metal's p."}, "notes": ["Our DFT code projects the states on free atoms' orbitals, made orthogonal by Löwdin's method, and our own script averages over energy, so counts and shares are approximate.", "A shell's centre is the mean energy of the middle 80% of its filled states, over all its element's atoms, and its marks are the means around their 10% and 90% points. Its count includes its share of the bonds, so a formally empty shell has one too.", "Energies are from the Fermi level, and states are counted down to −12 eV, or −17 for Ba 5p, Eu 5d, Sb 5s and Sb 5p. A shell may have gaps between its marks, so its centre is a mean and needn't be a level. Weight in a distant band can pull a mark far out, and the centre too.", "Densities of states are of both spins, and are converged to about 5%, except beside narrow peaks and in dips. Those at the Fermi level are averaged over about 0.1 eV, so beside a steep edge they take in its tail.", "The rest of the states lies in shells that aren't named, such as most elements' outer s, or in no orbital, as between the atoms. Most metals' empty p shells aren't projected on, so their neighbours' counts and shares take in part of that weight.", "The empty d shell of Ba is projected on for the shares, and not for the counts.", "The d shells of Ba and Eu are wide enough to take in part of the neighbours' states, so their weight in the filled states and at the Fermi level can be too high.", "These states are calculated without spin–orbit coupling, which would split Ba 5p, Eu 4f and Sb 5p.", "The remaining notes are on the crystal's structure and ground state.", "r²SCAN can make the volume of a compound of divalent Eu 5% too small."], "caution": "The crystal's structure or ground state is in some doubt; see the notes after the results.", "values": {"filled_shells": {"Ba 5p": {"electrons_per_atom": 6.0, "centre_eV": -14.39, "lower_mark_eV": -14.5, "upper_mark_eV": -14.3}, "Eu 5d": {"electrons_per_atom": 1.7, "centre_eV": null, "lower_mark_eV": null, "upper_mark_eV": -1.4}, "Eu 4f": {"electrons_per_atom": 6.9, "centre_eV": -0.25, "lower_mark_eV": -0.3, "upper_mark_eV": -0.2}, "Sb 5s": {"electrons_per_atom": 1.6, "centre_eV": -9.26, "lower_mark_eV": -9.7, "upper_mark_eV": -8.1}, "Sb 5p": {"electrons_per_atom": 4.5, "centre_eV": -2.35, "lower_mark_eV": -3.8, "upper_mark_eV": -1.5}}, "states_at_the_fermi_level_per_eV_per_atom": 0.095, "mean_states_per_eV_per_atom_in_ranges_from_the_fermi_level": {"−1.5 to 0 eV": 1.05, "−0.3 to 0 eV": 3.95, "0 to 0.3 eV": 0.049, "0 to 1.5 eV": 0.43}, "shares_at_the_fermi_level_percent": {"Eu 4f": 83, "Sb 5p": 7, "Ba 5d": 4, "Eu 5d": 4, "the rest": 2}, "states_at_the_fermi_level_per_eV_per_atom_of_its_element": {"Ba 5d": 0.02, "Eu 5d": 0.02, "Eu 4f": 0.39, "Sb 5s": 0.0, "Sb 5p": 0.017}}, "structure": {"cell": {"a": 4.847, "b": 18.646, "c": 7.536}, "sites": [["Ba", "4a", 0, 0.1996, 0], ["Eu", "4a", 0, 0.0205, 0.2868], ["Mg", "4a", 0, 0.4069, 0.1206], ["Sb", "4a", 0, 0.1639, 0.5281], ["Sb", "4a", 0, 0.4405, 0.504]], "relaxed_in": "r²SCAN+rVV10", "starting_structure": "a calculated one from the Open Quantum Materials Database"}, "ground_state": {"method": "r²SCAN+rVV10", "program": "our DFT code", "energy_above_hull_meV_per_atom": 0, "magnetic_order": "ferromagnetic", "kind_of_order_is_decided_in_this_method": false}, "notes_on_the_results": {"notes": ["Part of Eu 5d lies far down, among the s bands, which pull its lower mark down to −9.2 eV, and can pull its centre too, which comes out at −3.40 eV, so neither is given as a value.", "Within 1.5 eV of the Fermi level the density of states, per eV and atom and averaged over about 0.1 eV, is highest (6.51) at −0.25 eV. It stays above half of that from −0.33 to −0.12 eV. Unaveraged, it is under 0.002, as in a gap or a very light band, from about −0.74 to −0.44 eV.", "The remaining notes are on the crystal's structure and ground state.", "The magnetic order is undecided, since the lowest states are too close to rank with confidence.", "r²SCAN puts europium's filled 4f states too high, which often closes a gap, and then makes its magnetic order unreliable. In that functional the crystal's electrons nearly fill whole bands, so the real one may well be a semiconductor.", "Spin–orbit coupling takes the ground state's density of states at the Fermi level from 0.10 to 0.62 per eV per atom. So large a change may come from a sharp peak, and is then unreliable.", "r²SCAN+rVV10 can choose the wrong magnetic order in a metal."]}, "run_times": {"this_property": ["Our DFT code, r²SCAN+rVV10 single point with density of states, 2 runs (10 atoms, 320 k-points, 1,764-point k-mesh for the density of states, spin-polarised): 3.8 to 6.9 min each on 16 vCPUs.", "Of these, the runs added for the analysis of the shells (methods run: r²SCAN+rVV10) used 1.8 vCPU-hours.", "Of these, the runs added for the analysis of the Fermi level (methods run: r²SCAN+rVV10) used 60 vCPU-minutes.", "A calculation may also rest on runs that weren't added for it."]}}